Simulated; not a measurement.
{"fragment": "HCO", "formula": "CHO", "covered_by": "CH*, 4 in the cell, or 3.9 a nm²", "face": "Ir(111)", "about": "Part of a network of reactions for the thermal atomic layer deposition of Ir on itself. The slab was cut from the crystal at rev-vdW-DF2's lattice (a = 3.859 Å), and is 11.1 Å thick, with its lowest 67% of atoms held. In rev-vdW-DF2's tests of this slab with Cl, CO and an adatom, a finer k-mesh than the energies' moved an energy of adsorption by up to 0.02 eV (1.0%), a wider cell (where the site was the same) by 0.05 eV (2.3%), and more held layers by 0.06 eV (2.9%), where the percentages are of those energies' mean size.", "method": "Plane-wave PAW DFT in our DFT code. rev-vdW-DF2 made the structures and vibrations, from starts that learned potentials proposed, and r²SCAN+rVV10, optB88-vdW and RPBE are single points on those structures. optB88-vdW is close kin to rev-vdW-DF2, so their agreement shows little. RPBE has no dispersion, so it binds large fragments too weakly, to the slab and to each other. A star marks what is adsorbed. Energies are electronic, with no zero-point energy unless they say so. PET-MAD ran with D3 dispersion. The slab is Ir96, with its lowest 64 atoms held, in a cell of 1.03 nm² by 27.5 Å, with a dipole correction. Its k-mesh is 2×2 shifted for structures and 3×3 shifted for energies, which are extrapolated from a Gaussian smearing of 0.2 eV. Each energy had a search for lower electronic states. rev-vdW-DF2's also tested for a magnet, and the other methods have spin only where it found one. In a bond or a structure the slab's atoms are marked (s) and the layer's (l), and z is from the slab's highest atom under the layer alone. Atoms count as bonded within 1.22 times the sum of their covalent radii plus 0.1 Å, and hollows of different stacking aren't told apart. Wavenumbers are with the slab held still, so by the reduced mass the stretch of a bond to one of its atoms is too low, by up to about half where that atom is much the lighter. The layer is held still too, so the stretch of a heavy atom's bond to one of its light atoms can be several times too low. The layer's copies are spectators, and whatever the equation names is added to them. Every structure has that same count, which stay whole on the slab but are arranged anew, and its energy is taken against the layer alone, as its own search arranged it, which needn't be the lowest way. What is added can squeeze the spectators into the rest of a small cell, which can cost more than on a wide face at this coverage. Only a metal atom that is added, bare or in a complex, may bond to spectators, and not if one of its ligands is their like. Any other bond to one counts as another species, and so as another step. Whether such a layer would form, or last at a process's temperature, isn't tested here.", "the_layer_alone_in_rev-vdW-DF2": {"copies_by_their_bonds": {"C to 3 Ir": 4}}, "known_errors": ["Against 9 binding energies of H, O and small molecules on Ru, Rh and Ir, derived from measurements, the mean absolute error was 0.33 eV (29% of the mean size) in rev-vdW-DF2, 0.49 (43%) in r²SCAN+rVV10, 0.33 (29%) in optB88-vdW and 0.29 (25%) in RPBE. In rev-vdW-DF2, all of them were too strong. RPBE's error is mostly that of NH₃ and two alkanes, which it binds too weakly or not at all. In rev-vdW-DF2, 7 differences between them of over 0.2 eV (0.61 on average) were 25% off, and 100% had the right sign. So rev-vdW-DF2 missed our pass mark (0.2 eV and 25%, with differences under 50% off and 85% right in sign). Trends between faces are barely tested. No measured case had a halogen, a precursor or a large ligand, or was on Mo or a compound.", "That check is of clean faces. Among spectators only two values were checked, water's binding among O on Ru and CO's barrier to burning among O on Rh (with 0.44 of a layer, against the measured 0.5), and the mean absolute error was 0.18 eV (20% of the mean size) in rev-vdW-DF2, 0.33 (37%) in r²SCAN+rVV10, 0.18 (21%) in optB88-vdW and 0.27 (30%) in RPBE. These are too few for a pass.", "A lower arrangement may exist. A fragment that is no step's reactant has seldom had such a start.", "Of 161 random states and tops on covered faces, a search twice as long from another seed found one lower by over 0.1 eV for 29 (18%), by 1.12 eV at most, and only a higher one for 25. It found one for 1 of the 2 that had none.", "In 14 random cases with no spin in the narrower cells, VASP's r²SCAN+rVV10 gave the saddles' heights over their two ends within 0.008 eV of this program's on average (1.0% of their mean size), and 0.04 eV at worst."], "search": "The learned potential PET-MAD relaxed 72 starts, and then 32 changes to the lowest. Some were set aside, as it broke up (4 starts); a spectator broke up (4 starts). Another learned potential relaxed the lowest again. DFT relaxed 5 of the proposed structures.", "reaction": "CH4(g) + H2O(g) → HCO* + 2.5 H2(g)", "its_energy_eV": {"covered": {"rev-vdW-DF2": 1.35, "r²SCAN+rVV10": 1.41, "optB88-vdW": 1.3, "RPBE": 2.04, "range": "0.74 eV, 49% of their mean size (0.11 eV without RPBE)", "signs": "agree"}, "clean": {"rev-vdW-DF2": 1.14, "r²SCAN+rVV10": 1.19, "optB88-vdW": 1.09, "RPBE": 1.79}}, "rise_from_the_clean_face_eV": {"rev-vdW-DF2": 0.21, "r²SCAN+rVV10": 0.22, "optB88-vdW": 0.21, "RPBE": 0.25, "range": "0.04 eV, 18% of their mean size (0.01 eV without RPBE)", "signs": "agree"}, "in_rev-vdW-DF2": {"bonded": "C to 1 Ir; O to 1 Ir", "bonded_on_the_clean_face": "C to 1 Ir; O to 1 Ir", "bonds_to_the_slab_Å": {"C1–Ir(s)": [1.95], "O3–Ir(s)": [2.2]}, "own_bonds_Å": {"C1–H2": 1.11, "C1–O3": 1.26}, "bader_charge_e": -0.27, "bader_charges_e": {"C1": 0.69, "H2": 0.08, "O3": -1.03}, "work_function_eV": {"the_layer_alone": 4.89, "with_it": 4.71}, "wavenumbers_cm-1": "120 209 260 382 625 809 1209 1388 2879", "to_the_nearest_spectators_Å": ["O3–C(l) 3.37", "C1–C(l) 3.91", "O3–C(l) 4.46"], "structure_Å": "C1 0.00 0.00 1.88; H2 0.28 -0.56 2.80; O3 -0.58 1.10 2.05; Ir(s) 0.37 -0.66 0.08; Ir(s) -0.93 1.70 -0.03; C(l) -3.67 0.02 1.23; C(l) 3.12 -2.26 1.20; C(l) 1.76 4.81 1.21"}, "run_times": ["a search for a fragment's layers with the learned potential PET-MAD (136 atoms): 1,180 s on 16 vCPUs (AMD EPYC).", "anneals by molecular dynamics, and relaxations with a learned potential, and not DFT (104 atoms): 106 s on one shared H100.", "relaxations with a learned potential, and not DFT, 2 runs (104 to 107 atoms): 1 to 2 s each on one shared H100.", "rev-vdW-DF2 relaxation of a slab in our DFT code, 10 runs (104 to 107 atoms): 71 to 374 s each on 16 vCPUs (AMD EPYC, Intel Xeon).", "rev-vdW-DF2 single point on a slab in our DFT code, with a search for lower electronic states, 4 runs (104 to 107 atoms): 42 to 613 s each on 16 vCPUs (AMD EPYC).", "a search for a fragment's poses with the learned potential PET-MAD (99 atoms): 181 s on 16 vCPUs (AMD EPYC).", "a search for a fragment's poses among spectators with the learned potential PET-MAD (107 atoms): 273 s on 16 vCPUs (AMD EPYC).", "r²SCAN+rVV10 single point on a slab in our DFT code, with a search for lower electronic states, 2 runs (104 to 107 atoms): 216 to 277 s each on 16 vCPUs (AMD EPYC).", "optB88-vdW single point on a slab in our DFT code, with a search for lower electronic states, 2 runs (104 to 107 atoms): 78 to 81 s each on 16 vCPUs (AMD EPYC).", "RPBE single point on a slab in our DFT code, with a search for lower electronic states, 2 runs (104 to 107 atoms): 54 to 203 s each on 16 vCPUs (AMD EPYC, Intel Xeon).", "rev-vdW-DF2 force constants of an adsorbate by finite differences in our DFT code (107 atoms): 522 s on 16 vCPUs (AMD EPYC)."]}